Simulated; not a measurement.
{"formula": "Rb2Cu2TiS4", "space_group": "P4_2/mcm", "property": "relaxed structure and ground state", "method": {"name": "r²SCANh", "program": "dft", "in_general": "The crystal is relaxed with density functional theory in a plane-wave PAW code, using r²SCANh, a hybrid of r²SCAN with a tenth of exact exchange, with spin. DFT starts from a learned potential's guess (PET-MAD or PET-OMat) where that lies near the starting structure, and from the starting structure too where the guess goes far. A few collinear magnetic orders are tried wherever a moment survives, and the relaxation keeps the starting symmetry unless such an order lowers it. All this is at 0 K, for perfectly ordered crystals, without zero-point energy, spin–orbit coupling, a Hubbard U or long-range dispersion forces. Here r²SCAN relaxes each crystal first and searches its magnetic orders. r²SCANh then relaxes it again on a coarser k-mesh, and its energy is corrected to the usual mesh by the change that r²SCAN shows between the two. That leaves an error of about 2 meV per atom in an insulator, and up to 20 in a metal. Where both functionals give a crystal no moments and a gap of over 0.15 eV, and r²SCAN shows that the coarser mesh displaces its structure, that is corrected in the same way."}, "structure": {"cell": {"a": 5.598, "c": 13.282}, "sites": [["Rb", "4i", 0.2616, 0.2616, 0], ["Cu", "4e", 0, 0.5, 0.25], ["Ti", "2b", 0, 0, 0.25], ["S", "8o", 0.2372, 0.2372, 0.3455]], "relaxed_in": "r²SCANh", "starting_structure": "a measured one from the Crystallography Open Database", "before_relaxation": {"space_group": "P4_2/mcm", "cell": {"a": 5.605, "c": 13.154}, "sites": [["Rb", "4i", 0.2631, 0.2631, 0], ["Cu", "4e", 0, 0.5, 0.25], ["Ti", "2b", 0, 0, 0.25], ["S", "8o", 0.2368, 0.2368, 0.348]]}}, "values": {"volume_Å3_per_atom": 23.12, "density_g_per_cm3": 3.78, "band_gap_eV": 2.49, "least_direct_gap_eV": 2.85, "magnetic_order": "none"}, "measured": ["Measured at 153 K: a = 5.605 Å and c = 13.154 Å (Huang and Ibers, Inorganic Chemistry, 2001; COD 4319681). The relaxed volume is 0.7% larger. In the measured cell, the relaxed fractional coordinates put every atom within 0.04 Å of its measured place."], "notes_on_the_results": {"notes": ["Relaxed Rb₂Cu₂TiS₄: space group P4_2/mcm, 18 atoms in the primitive cell, 23.12 Å³ per atom, 3.78 g/cm³", "Neighbours: Rb has 8 S (4 at 3.47 and 4 at 3.48 Å) [RbS₈ cube]. Cu has 4 S at 2.35 Å and 2 Ti at 2.80 Å [CuS₄ tetrahedron, angles 103 to 115°]. Ti has 4 S at 2.27 Å and 4 Cu at 2.80 Å [TiS₄ tetrahedron]. S has 1 Ti at 2.27 Å, 2 Cu at 2.35 Å and 4 Rb (2 at 3.47 and 2 at 3.48 Å). The shortest Rb–Rb distance is 3.78 Å, Rb–Cu 3.87 Å, Rb–Ti 3.91 Å and Cu–Cu 3.96 Å.", "Formation energy: −1.282 eV per atom, from bcc Rb (space group Im-3m), fcc Cu (space group Fm-3m), hcp Ti (space group P6_3/mmc) and orthorhombic S₈ (space group Fddd).", "Magnetism: no moments.", "r²SCAN had relaxed the crystal to 23.09 Å³ per atom.", "Band gap (r²SCANh): 2.49 eV, indirect, from M to Γ. The least direct gap is 2.85 eV, at a point near k = (0.03, 0.02, 0). On this structure r²SCAN's gap is 1.84 eV, and its least direct gap is 2.13 eV. Here k is in the reciprocal axes of the conventional cell."]}, "run_times": {"this_calculation": ["r²SCAN single point, 4 runs (18 atoms): from 8 s (16 k-points) to 18 s (32 k-points, spin-polarised) on 4 vCPUs (AMD EPYC), summing to 56 s.", "r²SCAN relaxation (18 atoms, 32 k-points, 4 steps): 15 s on 4 vCPUs (AMD EPYC).", "r²SCANh relaxation (18 atoms, 16 k-points, 3 steps): 43 s on 16 vCPUs (AMD EPYC).", "r²SCAN single point with band energies, 3 runs (18 atoms, 32 k-points): from 9 s (bands at 6 k-points) to 16 s (bands at 25 k-points) on 4 vCPUs (AMD EPYC), summing to 35 s.", "r²SCANh single point with band energies (18 atoms, 32 k-points, bands at 1 k-point): 41 s on 16 vCPUs (AMD EPYC).", "Together these used 29 vCPU-minutes."]}}